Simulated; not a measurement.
{"subject": "A step of wet etching: the Si–O bond of Si(OH)₂–O in the ring Si(OH)₂O(SiH₂O)₄, attacked in water by HO₂⁻, keeping its O–O bond, with 3 further water molecules", "context": "The cluster is a free molecule that stands for one site of SiO₂, with no lattice to hold it. The etchant is met in the SC-1 clean. Clusters and etchants are crossed systematically, so this needn't be a workable etch, and one step's rate isn't a film's etch rate.", "cluster_smiles": "O[Si:1]1(O)O[SiH2]O[SiH2]O[SiH2]O[SiH2][O:2]1", "etchant_smiles": "[O-:3]O", "numbered_atoms": "1 is the centre, 2 leaves it, and 3 or an atom like it attacks. Protons on N, O, S and halogens are free to move, so the names are of the starting forms.", "total_charge": -1, "method": {"search": "A learned potential (OrbMol-v2), with a correction for the solvent that we fitted to DFT, searched at random for the complexes, intermediates and saddles, with protons passing directly or by way of the other molecules. It kept only paths on which the named etchant breaks the named bond, though a water may bind the centre too, and which leave the cluster's other bonds whole. So an attack by another of the molecules, on another bond or on a capping group may be faster. Most of that search ran on a quicker network that we taught to copy the potential, which then refined the lowest. All structures are closed shells, so no path by way of radicals, or of the solid's own electrons and holes, was searched.", "structures_and_vibrations": "B3LYP-D4 in PySCF, in a C-PCM continuum of water with SMD's radii (but at least 2 Å for metals), then converged the lowest candidates, followed each saddle downhill to both its ends by relaxations in short steps, and gave the vibrations, by differences of its forces. Its basis is def2-SVP on H to F, and def2-TZVP on heavier atoms without the main groups' f functions, with diffuse functions on N, chalcogens and halogens. Every structure, vibration and energy here is from DFT or beyond. ", "energies": "Final energies are single points by PySCF, in the def2-TZVPD basis with density fitting, in SMD's continuum of water at 25 °C, with SMD18's radii for Br and I and at least 2 Å for each metal. Elements past Kr have def2's scalar-relativistic core potentials, and there is no other relativity, no spin–orbit coupling and no counterpoise correction. The second continuum is C-PCM, with 1.2 times the van der Waals radii (1.32 Å for H, and at least 2.4 Å for metals) and no surface tensions. The values in a vacuum are on the same structures. There most ions with two or more negative charges don't bind their last electrons, which only the basis holds in. CCSD(T) is a composite estimate of its basis limit in a vacuum, with ωB97M-V's solvation energy added: Hartree–Fock in quadruple zeta, MP2's correlation extrapolated from triple and quadruple zeta (both by PySCF), and Psi4's DLPNO-CCSD(T) less its local MP2 in triple zeta, with its normal cut-offs, but for a tight one on pairs and looser ones on triples. The bases are jun-cc-pV(n+d)Z for H, B to F and Al to Cl, cc-pwCVnZ for the d block, and aug-cc-pwCVnZ less its highest diffuse shell for the heavier p block, with core potentials from Cu on. The d block's outer cores and the heavier p block's d shells are correlated, and other cores are frozen. On 14 small reactions of ours, the local approximation was 0.014 eV (0.6% of their mean size) from canonical CCSD(T) on average, and at most 0.04 eV (3%), and bound every complex a little too weakly.", "charges_and_bond_orders": "Charges, Wiberg's bond orders (both in intrinsic atomic orbitals) and frontier levels are ωB97M-V's in SMD. Atoms are numbered by their lines in that point's own structure, and angles are in degrees.", "free_energies": "A free energy adds to each method's energy the zero-point and thermal terms of a rigid rotor and harmonic oscillator, with Grimme's free-rotor entropy for soft modes, at 1 mol/L. Each state is the lowest arrangement that was found for it, with no symmetry number or entropy of conformers, so values are for one bond. Changes of conformer and of hydrogen bonds, the moves of protons away from an intermediate's centre or within the reactants' and products' complexes, and a metal's uptake of water are all taken to be fast.", "barriers_and_rates": "The barrier is the largest rise in free energy along the path, from the separate reactants, their complex, or any intermediate that is reached before that rise's top. B3LYP-D4, with estimated thermal terms, judges which minima off the path are so reached. But where such a minimum seemed deep enough to raise the barrier, and its way in lay within about 30 kJ/mol of that top, ωB97M-V at 25 °C settles it for all methods. Every method's barrier is along the path that is lowest by ωB97M-V, which needn't be its own lowest. Rates are Eyring's, with no tunnelling or recrossing. The continuum is that of pure water at 25 °C at every temperature, which is a rough stand-in for a hot or concentrated bath, and its own entropy is counted in the energy. Bringing molecules together costs a gas's entropy here, so a barrier from the separate reactants probably grows too fast with temperature, by roughly 15 kJ/mol in 100 K, and these rates give no reliable activation energy."}, "known_errors": "These calculations missed their check against measurements, in every method. On 31 measured rates of molecules in water, ωB97M-V's barriers are 13 kJ/mol (17%) off on average, which is over a hundredfold in rate. It orders 49 of 53 clearly different pairs of molecules' rates rightly, but its differences are about as far off as the measured ones are large. Against 19 etch rates of Si, Ge and their compounds, each taken as one site's barrier, it's 27 kJ/mol (30%) off, and orders only 16 of 21 clear pairs rightly, so it doesn't predict selectivities. Its 22 activation energies are 30 kJ/mol (51%) too low on average. No molecule tested an oxidation, fluoride's attack on Si, or any bond of Si or Ge but Si–O, and nothing tested HfO₂, ZrO₂, a low-k film or any III–V compound but AlN. For Si–O bonds, ωB97M-V's barriers are 13 kJ/mol (19%) too high on average for four methylsiloxanes with H₃O⁺ and OH⁻, but 30 (30%) too low against six etch rates of silica. In our own tests, three new searches in place of the one, with an earlier and less thorough way of following them up, moved 102 barriers by 4 kJ/mol (6%) on average, 13 of them by over 10, and by at most 26. Converging and vibrating the structures again in a triple-zeta basis on every atom moved 21 smaller cases' barriers by 1.2 kJ/mol (1.4%) on average, and by at most 4. The forces leave out the grid's response. Adding it, on a finer grid, moved 34 structures' free energies by 0.3 kJ/mol on average (0.4% of a typical barrier), and by at most 3.", "separate_reactants": {"about": "The zero of every level is the cluster alone at 1 mol/L, and the etchant together with its waters at 1 mol/L, each in the continuum. The etchant's waters are arranged as in a further search, for forms with fewer hydrogen bonds, whose softer vibrations lower the free energy. ", "cluster": {"centre": "Si2", "centre's_charge": 1.96, "centre's_neighbours": [{"atoms": "Si2–O12", "group": "O(Si), which leaves", "length_ang": 1.628, "bond_order": 0.71, "charge": -1.02, "hydrogen_bonds_accepted": 0}, {"atoms": "Si2–O1", "group": "OH", "length_ang": 1.634, "bond_order": 0.75, "charge": -0.91, "hydrogen_bonds_accepted": 0, "angle_from_the_leaving_atom": 110}, {"atoms": "Si2–O3", "group": "OH", "length_ang": 1.625, "bond_order": 0.77, "charge": -0.91, "hydrogen_bonds_accepted": 0, "angle_from_the_leaving_atom": 111}, {"atoms": "Si2–O4", "group": "O(Si)", "length_ang": 1.622, "bond_order": 0.71, "charge": -1.02, "hydrogen_bonds_accepted": 0, "angle_from_the_leaving_atom": 109}], "highest_filled_eV": -10.848, "lowest_empty_eV": 0.76}, "etchant_with_its_waters": {"molecules": "HO₂⁻ + 3 H₂O", "highest_filled_eV": -8.871, "imaginary_modes_counted_as_real_per_cm": ["54i"]}}, "mechanism": "associative: the centre takes a new group, and the bond breaks afterwards", "lowest_path_found": [{"point": "the reactants' complex", "molecules": "Si₅H₉O₇⁻ + H₂O₂ + 3 H₂O", "free_energy_at_25_C_kJ_per_mol": {"ωB97M-V": -7.3, "PBE0-D3(BJ)": -7.2, "r²SCAN-D4": -12.5, "LC-ωPBE-D3(BJ)": -3.0, "ωB97M-V in C-PCM": -11.2}, "energy_without_thermal_terms_by_ωB97M-V_kJ_per_mol": -91.1, "centre": "Si2", "centre's_charge": 1.88, "centre's_neighbours": [{"atoms": "Si2–O12", "group": "O(Si), which leaves", "length_ang": 1.651, "bond_order": 0.67, "charge": -1.02, "hydrogen_bonds_accepted": 0}, {"atoms": "Si2–O1", "group": "OH", "length_ang": 1.645, "bond_order": 0.74, "charge": -0.94, "hydrogen_bonds_accepted": 0, "angle_from_the_leaving_atom": 108}, {"atoms": "Si2–O3", "group": "O", "length_ang": 1.588, "bond_order": 0.92, "charge": -1.03, "hydrogen_bonds_accepted": 3, "angle_from_the_leaving_atom": 113}, {"atoms": "Si2–O4", "group": "O(Si)", "length_ang": 1.651, "bond_order": 0.67, "charge": -1.02, "hydrogen_bonds_accepted": 0, "angle_from_the_leaving_atom": 105}]}, {"point": "saddle 1", "what": "Between the two ends of its descents, Si2–O13 forms.", "unstable_mode_per_cm": "131i", "that_mode_mostly_changes": ["Si2–O13"], "free_energy_at_25_C_kJ_per_mol": {"ωB97M-V": 32.7, "PBE0-D3(BJ)": 37.1, "r²SCAN-D4": 25.7, "LC-ωPBE-D3(BJ)": 41.5, "ωB97M-V in C-PCM": 25.3}, "energy_without_thermal_terms_by_ωB97M-V_kJ_per_mol": -55.4, "centre": "Si2", "centre's_charge": 1.88, "centre's_neighbours": [{"atoms": "Si2–O12", "group": "O(Si), which leaves", "length_ang": 1.649, "bond_order": 0.67, "charge": -1.01, "hydrogen_bonds_accepted": 0}, {"atoms": "Si2–O1", "group": "OH", "length_ang": 1.64, "bond_order": 0.77, "charge": -0.91, "hydrogen_bonds_accepted": 0, "angle_from_the_leaving_atom": 114}, {"atoms": "Si2–O3", "group": "OH", "length_ang": 1.643, "bond_order": 0.75, "charge": -0.91, "hydrogen_bonds_accepted": 0, "angle_from_the_leaving_atom": 116}, {"atoms": "Si2–O4", "group": "O(Si)", "length_ang": 1.678, "bond_order": 0.62, "charge": -1.03, "hydrogen_bonds_accepted": 0, "angle_from_the_leaving_atom": 100}, {"atoms": "Si2–O13", "group": "O(O)", "length_ang": 2.369, "bond_order": 0.21, "charge": -0.53, "hydrogen_bonds_accepted": 2, "angle_from_the_leaving_atom": 82}]}, {"point": "intermediate 1", "what": "an adduct", "molecules": "Si₅H₁₁O₉⁻ + 3 H₂O", "free_energy_at_25_C_kJ_per_mol": {"ωB97M-V": 1.3, "PBE0-D3(BJ)": 12.3, "r²SCAN-D4": 0.9, "LC-ωPBE-D3(BJ)": 11.8, "ωB97M-V in C-PCM": -5.4}, "energy_without_thermal_terms_by_ωB97M-V_kJ_per_mol": -86.9, "centre": "Si2", "centre's_charge": 1.84, "centre's_neighbours": [{"atoms": "Si2–O12", "group": "O(Si), which leaves", "length_ang": 1.684, "bond_order": 0.62, "charge": -1.02, "hydrogen_bonds_accepted": 0}, {"atoms": "Si2–O1", "group": "OH", "length_ang": 1.671, "bond_order": 0.7, "charge": -0.9, "hydrogen_bonds_accepted": 0, "angle_from_the_leaving_atom": 119}, {"atoms": "Si2–O3", "group": "OH", "length_ang": 1.68, "bond_order": 0.71, "charge": -0.92, "hydrogen_bonds_accepted": 0, "angle_from_the_leaving_atom": 120}, {"atoms": "Si2–O4", "group": "O(Si)", "length_ang": 1.746, "bond_order": 0.54, "charge": -1.03, "hydrogen_bonds_accepted": 0, "angle_from_the_leaving_atom": 92}, {"atoms": "Si2–O14", "group": "O(O)", "length_ang": 1.854, "bond_order": 0.47, "charge": -0.54, "hydrogen_bonds_accepted": 1, "angle_from_the_leaving_atom": 82}]}, {"point": "saddle 2", "what": "Between the two ends of its descents, Si2–O12 breaks.", "unstable_mode_per_cm": "181i", "that_mode_mostly_changes": ["Si2–O12"], "free_energy_at_25_C_kJ_per_mol": {"ωB97M-V": 47.7, "PBE0-D3(BJ)": 52.8, "r²SCAN-D4": 42.5, "LC-ωPBE-D3(BJ)": 56.1, "ωB97M-V in C-PCM": 43.5}, "energy_without_thermal_terms_by_ωB97M-V_kJ_per_mol": -39.8, "centre": "Si2", "centre's_charge": 1.88, "centre's_neighbours": [{"atoms": "Si2–O12", "group": "O(Si), which leaves", "length_ang": 2.375, "bond_order": 0.2, "charge": -1.02, "hydrogen_bonds_accepted": 2}, {"atoms": "Si2–O1", "group": "OH", "length_ang": 1.63, "bond_order": 0.79, "charge": -0.91, "hydrogen_bonds_accepted": 0, "angle_from_the_leaving_atom": 84}, {"atoms": "Si2–O3", "group": "OH", "length_ang": 1.642, "bond_order": 0.74, "charge": -0.88, "hydrogen_bonds_accepted": 1, "angle_from_the_leaving_atom": 83}, {"atoms": "Si2–O4", "group": "O(Si)", "length_ang": 1.639, "bond_order": 0.67, "charge": -1.0, "hydrogen_bonds_accepted": 0, "angle_from_the_leaving_atom": 82}, {"atoms": "Si2–O14", "group": "O(O)", "length_ang": 1.721, "bond_order": 0.59, "charge": -0.58, "hydrogen_bonds_accepted": 0, "angle_from_the_leaving_atom": 175}]}, {"point": "the products' complex", "molecules": "Si₅H₁₁O₉⁻ + 3 H₂O", "free_energy_at_25_C_kJ_per_mol": {"ωB97M-V": 13.7, "PBE0-D3(BJ)": 10.9, "r²SCAN-D4": 3.8, "LC-ωPBE-D3(BJ)": 18.7, "ωB97M-V in C-PCM": 6.8}, "energy_without_thermal_terms_by_ωB97M-V_kJ_per_mol": -70.1, "centre": "Si2", "centre's_charge": 1.88, "centre's_neighbours": [{"atoms": "Si2–O12", "group": "OH(Si), which leaves", "length_ang": 3.635, "bond_order": 0, "charge": -0.95, "hydrogen_bonds_accepted": 0}, {"atoms": "Si2–O1", "group": "O", "length_ang": 1.587, "bond_order": 0.93, "charge": -1.03, "hydrogen_bonds_accepted": 3}, {"atoms": "Si2–O3", "group": "OH", "length_ang": 1.634, "bond_order": 0.77, "charge": -0.93, "hydrogen_bonds_accepted": 0}, {"atoms": "Si2–O4", "group": "O(Si)", "length_ang": 1.642, "bond_order": 0.68, "charge": -1.01, "hydrogen_bonds_accepted": 0}, {"atoms": "Si2–O13", "group": "O(O)", "length_ang": 1.696, "bond_order": 0.63, "charge": -0.57, "hydrogen_bonds_accepted": 0}]}], "barrier": {"at_25_C_kJ_per_mol": {"ωB97M-V": 55.0, "PBE0-D3(BJ)": 60.0, "r²SCAN-D4": 55.0, "LC-ωPBE-D3(BJ)": 59.1, "ωB97M-V in C-PCM": 54.6}, "range_over_the_methods_kJ_per_mol": 5.4, "that_range_as_percent_of_ωB97M-V's_barrier": 10, "by_ωB97M-V_it_runs": "from the reactants' complex to saddle 2", "its_parts_by_ωB97M-V_kJ_per_mol": {"energy_in_a_vacuum": 33.4, "the_continuum": 17.9, "zero_point_energy": -0.5, "thermal_enthalpy": -3.3, "minus_T_times_entropy": 7.7}, "the_same_rise_by_the_structures'_B3LYP-D4_kJ_per_mol": 70.8}, "rates": [{"celsius": 25, "barrier_by_ωB97M-V_kJ_per_mol": 55.0, "log10_of_the_rate_per_second_with_1_mol_per_L_of_etchant": {"ωB97M-V": 3.2, "PBE0-D3(BJ)": 2.3, "r²SCAN-D4": 3.2, "LC-ωPBE-D3(BJ)": 2.4, "ωB97M-V in C-PCM": 3.2}, "log10_of_the_dilute_rate_constant_from_the_separate_reactants_by_ωB97M-V_L_per_mol_s": 4.4}, {"celsius": 80, "barrier_by_ωB97M-V_kJ_per_mol": 60.9, "log10_of_the_rate_per_second_with_1_mol_per_L_of_etchant": {"ωB97M-V": 3.9, "PBE0-D3(BJ)": 3.1, "r²SCAN-D4": 4.6, "LC-ωPBE-D3(BJ)": 2.6, "ωB97M-V in C-PCM": 4.5}}], "net_reaction": {"about": "That bond's reaction with the neutral reagent, between separate molecules in the continuum with no explicit water, each at 1 mol/L but for water, which is pure. Against eight measured equilibria, ωB97M-V's net reactions are 28 kJ/mol (109%) too favourable for the four in which HF replaces a borate's OH, and 6 (47%) off on average for the rest.", "smiles": "OO + O[Si]1(O)O[SiH2]O[SiH2]O[SiH2]O[SiH2]O1 >> OO[Si](O)(O)O[SiH2]O[SiH2]O[SiH2]O[SiH2]O", "free_energy_at_25_C_kJ_per_mol": {"ωB97M-V": 48.8, "PBE0-D3(BJ)": 48.1, "r²SCAN-D4": 42.8, "LC-ωPBE-D3(BJ)": 53.0, "CCSD(T)": 51.3, "ωB97M-V in C-PCM": 47.7}, "energy_without_thermal_terms_by_ωB97M-V_kJ_per_mol": 3.1}, "starts_in_the_search": 9864, "series": ["Si(OH)₂ in a ring of O and SiH₂, in which what changes is the ring's size", "Si(OH)₂–O in the ring Si(OH)₂O(SiH₂O)₄ with each etchant"], "structures_ang": {"the separate cluster": ["O -0.365 1.023 1.931", "Si 0.872 1.494 0.974", "O 1.691 2.681 1.723", "O 1.939 0.295 0.734", "Si 2.271 -1.304 0.605", "O 0.891 -2.122 0.268", "Si -0.700 -2.386 0.527", "O -1.535 -1.003 0.171", "Si -2.364 -0.320 -1.086", "O -1.320 0.528 -2.017", "Si -0.085 1.610 -2.015", "O 0.297 1.988 -0.466", "H -1.011 0.399 1.554", "H 1.243 3.515 1.929", "H 3.207 -1.499 -0.515", "H 2.822 -1.783 1.888", "H -1.144 -3.466 -0.373", "H -0.935 -2.683 1.951", "H -3.366 0.586 -0.496", "H -2.961 -1.382 -1.917", "H -0.524 2.843 -2.692", "H 1.077 0.986 -2.677"], "the reactants' complex": ["O -2.094 1.621 -1.198", "Si -1.164 0.476 -0.469", "O 0.039 1.074 0.377", "O -2.219 -0.398 0.453", "Si -2.708 -1.934 0.703", "O -1.414 -2.937 0.847", "Si -0.086 -3.378 1.690", "O 1.133 -2.317 1.397", "Si 2.332 -1.902 0.349", "O 1.736 -1.721 -1.159", "Si 0.474 -1.596 -2.200", "O -0.657 -0.572 -1.639", "O 2.097 1.914 -0.967", "O 1.493 2.100 -2.267", "O -0.160 3.630 1.100", "O 0.423 0.212 2.873", "O -0.485 3.861 -1.573", "H 1.331 1.527 -0.422", "H -0.345 3.993 -0.599", "H -3.496 -2.421 -0.447", "H -3.490 -1.962 1.956", "H -0.369 -3.330 3.138", "H 0.311 -4.724 1.233", "H 2.909 -0.632 0.820", "H 3.336 -2.986 0.315", "H 1.009 -1.096 -3.482", "H -0.140 -2.931 -2.361", "H 0.707 3.894 1.443", "H -0.077 2.650 0.905", "H 0.266 0.539 1.944", "H -1.630 2.456 -1.434", "H 0.793 -0.674 2.733", "H -0.698 4.729 -1.947", "H 0.844 2.833 -2.111"], "saddle 1": ["O 2.203 1.037 -1.736", "Si 1.081 0.092 -1.004", "O -0.519 0.146 -1.378", "O 1.469 -1.352 -1.766", "Si 0.779 -2.440 -2.748", "O -0.500 -3.184 -2.027", "Si -2.022 -3.031 -1.460", "O -1.995 -2.594 0.118", "Si -2.227 -1.474 1.282", "O -0.780 -1.012 1.913", "Si 0.848 -1.237 1.751", "O 1.433 -0.296 0.560", "O 0.505 2.173 -0.029", "O -0.943 2.328 0.041", "O -1.178 1.806 2.767", "O 1.735 3.846 -1.542", "O 1.417 2.638 2.385", "H 2.146 2.011 -1.654", "H -0.985 0.901 -0.947", "H 0.295 -1.798 -3.992", "H 1.771 -3.493 -3.043", "H -2.764 -2.017 -2.240", "H -2.661 -4.358 -1.540", "H -2.900 -0.283 0.726", "H -3.016 -2.087 2.368", "H 1.099 -2.664 1.456", "H 1.474 -0.818 3.018", "H -1.139 2.131 0.992", "H -1.104 0.836 2.727", "H -0.242 2.111 2.849", "H 2.360 4.343 -0.994", "H 1.151 3.338 -0.889", "H 2.079 1.964 2.600", "H 1.132 2.441 1.436"], "intermediate 1": ["O -0.623 -0.155 -1.031", "Si -1.423 1.074 -0.229", "O -3.011 1.453 -0.627", "O -0.831 2.249 -1.376", "Si -0.230 2.115 -2.865", "O 1.273 1.428 -2.912", "Si 2.066 0.013 -2.714", "O 2.634 -0.154 -1.190", "Si 2.497 0.091 0.419", "O 1.998 1.616 0.731", "Si 0.773 2.592 1.235", "O -0.662 1.852 1.057", "O -2.944 -1.073 0.681", "O -2.004 -0.056 1.121", "O -0.541 -0.880 3.184", "O 0.361 -3.269 2.282", "O -0.925 -2.751 -0.041", "H -0.663 -1.058 -0.661", "H -3.655 0.912 -0.149", "H -1.112 1.315 -3.753", "H -0.054 3.475 -3.423", "H 3.252 0.057 -3.597", "H 1.207 -1.136 -3.063", "H 3.850 -0.065 0.991", "H 1.558 -0.885 1.001", "H 0.954 2.860 2.679", "H 0.873 3.851 0.468", "H -1.099 -0.562 2.418", "H 0.075 -2.407 2.685", "H -1.148 -0.936 3.936", "H -0.412 -3.035 0.760", "H 1.322 -3.190 2.180", "H -2.341 -1.811 0.414", "H -1.013 -3.530 -0.610"], "saddle 2": ["O 1.186 -2.100 1.731", "Si 0.815 -1.243 0.395", "O 1.431 0.268 0.211", "O -0.574 -1.613 -0.392", "Si -1.239 -1.899 -1.854", "O -0.812 -0.724 -2.917", "Si -0.333 0.825 -3.138", "O -0.812 1.758 -1.884", "Si -1.986 2.164 -0.814", "O -2.487 0.860 0.023", "Si -2.257 -0.009 1.426", "O -0.709 -0.129 1.836", "O 3.215 -2.020 -0.430", "O 1.801 -2.059 -0.756", "O 3.569 0.497 -1.445", "O 0.704 2.046 2.170", "O 0.083 -1.152 4.101", "H 0.848 -1.813 2.608", "H 1.205 0.982 0.852", "H -2.705 -1.896 -1.688", "H -0.765 -3.186 -2.401", "H 1.139 0.882 -3.209", "H -0.956 1.312 -4.386", "H -3.144 2.700 -1.560", "H -1.408 3.177 0.095", "H -3.009 0.727 2.482", "H -2.936 -1.308 1.200", "H 3.504 -1.188 -0.887", "H 3.263 0.590 -2.361", "H 2.756 0.606 -0.896", "H 0.221 2.813 1.828", "H 0.039 1.296 2.176", "H -0.323 -0.642 3.340", "H 0.675 -0.524 4.542"], "the products' complex": ["O 1.231 -0.670 0.824", "Si 0.776 0.821 1.120", "O 1.229 1.924 0.003", "O -0.838 0.946 1.392", "Si -2.160 1.882 1.175", "O -2.407 2.173 -0.419", "Si -1.943 1.999 -1.974", "O -1.244 0.523 -2.198", "Si -1.621 -1.081 -2.138", "O -2.229 -1.453 -0.671", "Si -2.023 -2.279 0.743", "O -0.451 -2.599 1.024", "O 1.355 1.381 2.613", "O 2.810 1.380 2.634", "O 2.558 -1.373 -1.348", "O 1.661 0.944 -2.482", "O 3.060 -1.315 2.656", "H 0.218 -1.830 0.975", "H 1.435 1.606 -0.916", "H -1.974 3.184 1.849", "H -3.329 1.159 1.706", "H -0.930 3.010 -2.325", "H -3.151 2.102 -2.817", "H -0.372 -1.820 -2.395", "H -2.657 -1.357 -3.154", "H -2.715 -3.583 0.634", "H -2.644 -1.455 1.802", "H 3.015 0.419 2.807", "H 2.089 -1.125 -0.497", "H 3.503 -1.349 -1.134", "H 2.042 0.077 -2.194", "H 0.721 0.752 -2.648", "H 2.354 -1.228 1.955", "H 2.632 -1.767 3.399"]}, "run_times": ["search by a learned potential (OrbMol-v2) plus a model of solvation (34 atoms): 766 s on 32 vCPUs (AMD EPYC).", "convergence of saddles, with the descents to their ends, by B3LYP-D4 in C-PCM water, in PySCF, 2 runs (34 atoms): 1,487 to 1,528 s each on 16 vCPUs (AMD EPYC).", "relaxation of the lowest candidates by B3LYP-D4 in C-PCM water, in PySCF, 4 runs (26 to 34 atoms): 619 to 1,516 s each on 16 vCPUs (AMD EPYC, Intel Xeon).", "vibrations by B3LYP-D4 in C-PCM water, in PySCF, 11 runs (26 to 34 atoms): 649 to 1,488 s each on 32 vCPUs (AMD EPYC, Intel Xeon).", "search by a learned potential (OrbMol-v2) plus a model of solvation, 3 runs (12 to 26 atoms): 300 to 424 s each on 16 vCPUs (AMD EPYC).", "relaxation of the lowest candidates by B3LYP-D4 in C-PCM water, in PySCF (22 atoms): 421 s on 8 vCPUs (AMD EPYC).", "vibrations by B3LYP-D4 in C-PCM water, in PySCF (22 atoms): 723 s on 16 vCPUs (AMD EPYC).", "relaxation of the lowest candidates by B3LYP-D4 in C-PCM water, in PySCF, 2 runs (4 to 12 atoms): 19 to 139 s each on 4 vCPUs (AMD EPYC).", "vibrations by B3LYP-D4 in C-PCM water, in PySCF, 2 runs (4 to 12 atoms): 13 to 170 s each on 4 vCPUs (AMD EPYC).", "search by a learned potential (OrbMol-v2) plus a model of solvation (4 atoms): 60 s on 4 vCPUs (AMD EPYC).", "def2-TZVPD single points in PySCF, in four functionals in SMD water, and in ωB97M-V also in C-PCM and a vacuum, 6 runs (26 to 34 atoms): 700 to 1,745 s each on 8 vCPUs (AMD EPYC).", "def2-TZVPD single points in PySCF, in four functionals in SMD water, and in ωB97M-V also in C-PCM and a vacuum, 3 runs (4 to 22 atoms): 22 to 1,274 s each on 4 vCPUs (AMD EPYC, Intel Xeon)."]}